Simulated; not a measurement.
{"formula": "Rb3Ag2PbCl9", "space_group": "P-3m1", "property": "Bader charges", "method": {"name": "r²SCAN+rVV10, with Bader's analysis of the density", "program": "our DFT code", "known_error": "In our tests on over 100 crystals, our DFT code's and VASP's mean charges of an element differed by 0.01 e in the median, and by about 0.3 e at most, in perchlorates, where our DFT code's match a calculation with all the electrons."}, "notes": ["A Bader charge is not an oxidation state: in a salt it's usually smaller, and in an alloy it also counts how the atoms share the space.", "Our own script averages the atoms' charges, and gives any maximum of the density on a bond between two like atoms of a non-metal or metalloid to those atoms.", "Electrons between the atoms, as in an electride, count as an atom's unless the density has a maximum there.", "The values leave out spin–orbit coupling."], "caution": "The crystal's structure or ground state is in some doubt; see the notes after the results.", "structure": {"cell": {"a": 7.334, "c": 9.075}, "sites": [["Rb", "1a", 0, 0, 0], ["Rb", "2d", "1/3", "2/3", 0.3082], ["Ag", "2d", "1/3", "2/3", 0.8427], ["Pb", "1b", 0, 0, 0.5], ["Cl", "3e", 0.5, 0, 0], ["Cl", "6i", 0.1711, 0.8289, 0.6714]], "relaxed_in": "r²SCAN+rVV10", "starting_structure": "a calculated one from the Alexandria database"}, "values": {"mean_charges_e": {"Rb": 0.89, "Ag": 0.78, "Pb": 1.44, "Cl": -0.63}, "mean_basin_volumes_Å3": {"Rb": 30.0, "Ag": 16.1, "Pb": 19.5, "Cl": 31.2}}, "ground_state": {"method": "r²SCAN+rVV10", "program": "our DFT code", "energy_above_hull_meV_per_atom": 37, "magnetic_order": "none"}, "notes_on_the_results": {"notes": ["The remaining notes are on the crystal's structure and ground state.", "The ground state's Fermi level lies about 1.0 eV below a gap of about 2.6 eV, with 2 holes between them for every 15 atoms.", "In our runs, under 1% of the halogen-rich crystals that began from a measured structure were metals without moments. So the real crystal may distort, split its valences or take moments, and have a gap, though HSE06 seldom opened one in such a metal's own structure."]}, "run_times": {"this_property": ["Our DFT code, r²SCAN+rVV10 single point with Bader charges (15 atoms, 288 k-points): 27 s on 16 vCPUs (Intel Xeon)."]}}